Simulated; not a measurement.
{"formula": "LaCuSe2", "space_group": "P2_1/c", "property": "relaxed structure and formation energy", "method": {"name": "r²SCAN", "program": "dft", "known_error": "On compounds other than oxides and halides in our tests, it missed measured formation enthalpies by 0.06 eV per atom and volumes by 1.6% on average. Its competing phases and elements may have used any of our builds. Put on one zero, their energies agreed within 0.13 meV per atom in nine of ten, but about one magnetic run in fifty ended in another state."}, "notes": ["A learned potential took the relaxation's first steps, and DFT finished it. No distortion of lower symmetry was looked for, except any that an order of spins or orbitals brings, so the crystal may be unstable against one.", "The hull is built from a list of measured and predicted phases of these elements, in the same method. Most of those were relaxed by a learned potential and then loosely by DFT, which in a few left the potential's cell as it was.", "In our tests the cohesive energies of 22 transition metals missed by 0.4 eV per atom on average, and a compound carries its elements' errors in proportion.", "A label such as Se1 counts that element's sites, in the structure's order.", "The formation energy is relative to double hcp La, fcc Cu and trigonal Se.", "r²SCAN puts Cu's and Ag's filled d levels too high, so such a compound's gap is typically 0.6 to 1.1 eV too narrow, and can close."], "values": {"formation_energy_eV_per_atom": -1.544, "energy_above_hull_meV_per_atom": 0, "cohesive_energy_eV_per_atom": 4.76, "band_gap_eV": 1.2, "gap_is_direct": true, "least_direct_gap_eV": 1.2, "density_g_per_cm3": 6.4, "volume_Å3_per_atom": 23.37, "magnetic_order": "none", "dimensions_of_bonding": 3, "is_polar": false, "nearest_neighbours_Å": {"Cu–Se": 2.46, "La–Se": 2.98}, "neighbours": {"La": "7 Se at 2.98 to 3.27 Å and 3 Cu (1 at 3.45, 1 at 3.52 and 1 at 3.55 Å)", "Cu": "4 Se at 2.46 to 2.64 Å, 1 Cu at 2.63 Å and 3 La (1 at 3.45, 1 at 3.52 and 1 at 3.55 Å) [CuSe₄ tetrahedron, angles 102 to 118°]", "Se1": "1 Cu at 2.46 Å and 4 La at 2.98 to 3.08 Å", "Se2": "3 Cu (1 at 2.48, 1 at 2.49 and 1 at 2.64 Å) and 3 La (2 at 3.04 and 1 at 3.27 Å)"}, "lowest_mixture_of_other_formulas": [{"formula": "La2Se3", "space_group": "Pnma", "share_of_atoms": 0.625, "formation_energy_eV_per_atom": -2.348, "structure_is_by_analogy": true}, {"formula": "Cu3Se2", "space_group": "P-42_1m", "share_of_atoms": 0.312, "formation_energy_eV_per_atom": -0.191, "structure_is_from": "the Materials Project"}, {"formula": "Cu", "share_of_atoms": 0.062}], "energy_above_that_mixture_meV_per_atom": -17}, "measured": ["Measured at an unlisted temperature: a = 6.814 Å, b = 7.582 Å, c = 7.205 Å and β = 97.57° (Journal of Solid State Chemistry 177, 760, 2004; COD 1532579). The relaxed volume is 1.3% larger. In the measured cell, the relaxed fractional coordinates put every atom within 0.06 Å of its measured place. One Cu atom's nearest Cu in the measured crystal lies at 2.72 Å, and in the relaxed one those two lie 2.63 Å apart. Either the calculation or the measurement may be at fault, since published coordinates are often much less sure than the cell.", "Measured: density 6.65 g/cm³ (monoclinic, X-ray).", "Measured: volume 23.06 Å³/atom (diffraction)."], "structure": {"cell": {"a": 6.853, "b": 7.596, "c": 7.24, "beta": 97.26}, "sites": [["La", "4e", 0.191, 0.0503, 0.2999], ["Cu", "4e", 0.4314, 0.6571, 0.452], ["Se", "4e", 0.0901, 0.7249, 0.4985], ["Se", "4e", 0.4088, 0.1144, 0.7229]], "relaxed_in": "r²SCAN", "before_relaxation": {"source": "a measured one from the Crystallography Open Database", "space_group": "P2_1/c", "cell": {"a": 6.814, "b": 7.582, "c": 7.205, "beta": 97.57}, "sites": [["La", "4e", 0.1917, 0.0499, 0.3007], ["Cu", "4e", 0.428, 0.6621, 0.4478], ["Se", "4e", 0.0866, 0.7258, 0.5006], ["Se", "4e", 0.4041, 0.1105, 0.7227]]}}, "notes_on_the_results": {"notes": ["Through its 7 Se, La shares edges with 7 La and 4 Cu, and corners with 4 La and 5 Cu. Through its 4 Se, Cu shares edges with 4 La and 1 Cu, and corners with 5 La and 4 Cu (Cu–Se–Cu 103 to 151°).", "Learned potentials relaxed some other structures of this formula and put them higher, and DFT didn't calculate them. The nearest is in space group P3m1, and is estimated to lie about 90 meV per atom higher.", "The relaxed crystal is itself among the listed phases, one from the Materials Project, and the Materials Project or the COD lists a sample in its space group.", "No moments survive from a start with parallel spins.", "The band gap is direct, at Γ."]}, "run_times": {"relaxation_and_ground_state": ["r²SCAN single point (16 atoms, 36 k-points, spin-polarised): 30 s on 4 vCPUs (AMD EPYC).", "r²SCAN single point (16 atoms, 108 k-points): 12 s on 16 vCPUs (AMD EPYC).", "r²SCAN relaxation (16 atoms, 36 k-points, 5 steps): 11 s on 16 vCPUs (AMD EPYC).", "r²SCAN single point with band energies (16 atoms, 36 k-points, bands at 72 k-points): 15 s on 16 vCPUs (AMD EPYC).", "r²SCAN single point with band energies (16 atoms, 36 k-points, bands at 5 k-points): 17 s on 4 vCPUs (AMD EPYC).", "Together these used 13 vCPU-minutes."]}}